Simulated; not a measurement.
{"formula": "Rb3SbSe4", "space_group": "I-43m", "property": "effective masses", "method": {"name": "r²SCAN+rVV10 without spin–orbit coupling or phonons, as the bare bands' conductivity masses, averaged over each edge's carriers at 300 K", "program": "The DFT code and BoltzTraP2 26.3.1", "known_error": "In our tests against HSE06 with spin–orbit coupling, r²SCAN's mean masses were 8% off for the electrons of 12 semiconductors and 13% off for the holes of nine, which were mostly too light."}, "notes": ["The distance to the next band is the least at one k-point, among the states within 0.1 eV of the edge.", "Spin–orbit coupling on its heavy atoms can change the masses markedly.", "Spin–orbit coupling splits a degenerate valence top, and in our tests on nine cubic crystals made the holes' density-of-states mass 1.8 times lighter.", "The remaining notes are on the crystal's structure and ground state.", "The gap in r²SCAN+rVV10 is typically 20 to 30% too narrow, by our tests."], "caution": "The crystal's structure or ground state is in some doubt; see the notes after the results.", "structure": {"cell": {"a": 8.22}, "sites": [["Rb", "6b", 0, 0.5, 0.5], ["Sb", "2a", 0, 0, 0], ["Se", "8c", 0.1761, 0.1761, 0.1761]], "relaxed_in": "r²SCAN+rVV10", "starting_structure": "a calculated one from the Alexandria database"}, "values": {"electron_mass_mₑ": 0.81, "electron_density_of_states_mass_mₑ": 0.76, "effective_density_of_conduction_states_at_300_K_per_cm3": 1.7e+19, "conduction_bottom_at": "H", "distance_to_the_next_conduction_band_eV": 1.98, "hole_mass_mₑ": 2.0, "hole_density_of_states_mass_mₑ": 3.8, "effective_density_of_valence_states_at_300_K_per_cm3": 1.8e+20, "valence_top_at": "H", "distance_to_the_next_valence_band_eV": 0.0}, "ground_state": {"method": "r²SCAN+rVV10", "program": "dft", "energy_above_hull_meV_per_atom": 11, "magnetic_order": "none"}, "notes_on_the_results": {"notes": ["Three bands meet at the valence top, to within 5 meV.", "The remaining notes are on the crystal's structure and ground state.", "The crystal lies 11 meV per atom above another structure of this formula, one from the Materials Project in space group Pnma."]}, "run_times": {"this_property": ["r²SCAN+rVV10 single point with band energies, 2 runs (8 atoms, 32 k-points): 12 s (bands at 16 k-points) and 16 s (bands at 33 k-points) on 4 vCPUs (Intel Xeon).", "r²SCAN+rVV10 single point with band energies, 3 runs (8 atoms, 32 k-points): from 8 s (bands at 84 k-points) to 28 s (bands at 320 k-points) on 16 vCPUs, summing to 56 s.", "BoltzTraP2, band interpolation and Boltzmann transport (8 atoms, 5 bands, 105 irreducible k-points): 3 s on 4 vCPUs (AMD EPYC).", "Together these used 17 vCPU-minutes."]}}